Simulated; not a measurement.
{"formula": "YMgIn", "space_group": "P-62m", "property": "optical response and colour of a metal", "method": {"name": "r²SCAN", "program": "dft", "known_error": "In our tests on 21 metals, its reflectance near 633 nm missed the measured one by 4 percentage points in the median, but by 19 to 28 in copper, TiN and AuAl₂, and in an earlier test by 38 in VN."}, "notes": ["The spectrum is that of independent particles, without local fields or spin–orbit coupling. The free electrons' damping isn't calculated, but taken as 0.1 eV. The transitions between bands are smeared by 0.1 eV, and their lifetimes, which would smooth peaks and dips, are left out.", "A reflectance is a flat surface's at normal incidence, and the colour is that of its mirror reflection in daylight. They and ε are means over polarisations. The film is free-standing and has that mean ε, and the sunlight is AM1.5G. The sphere is far smaller than the wavelength, and a value for a range is a mean over photon energy.", "The lowest plasmon is taken as the first energy at which ε₁ rises through zero with an ε₂ under 2, or under 5 if that zero is sharp. The strongest peak of energy loss can lie far higher. Over 8 eV ε₁ often grazes zero, so the plasmon can be many eV wide, and another zero could have counted. Its energy hasn't been tested against measurement."], "values": {"unscreened_plasma_energy_of_free_electrons_eV": 1.69, "least_unscreened_plasma_energy_over_polarisations_eV": 1.31, "polarisation_of_plasmon_and_onset": "along c", "lowest_plasmon_eV": 12.1, "interband_onset_eV": null, "reflectance_percent": {"450 nm": 54, "550 nm": 61, "633 nm": 60, "650 nm": 62}, "permittivity_at_633_nm": {"ε1": -4.3, "ε2": 25}, "interband_ε2": {"0.5 eV": 19, "0.75 eV": 33, "1 eV": 42, "1.25 eV": 36, "1.5 eV": 37, "2 eV": 24, "3 eV": 13, "5 eV": 6.3}, "plasmonic_quality_−ε1/ε2_at_633_nm": 0.17, "colour_CIELAB": {"L*": 82, "a*": -4, "b*": 5, "C*": 6}, "sunlight_absorbed_by_an_opaque_piece_percent": 41, "daylight_through_a_10_nm_film_percent": 19, "width_of_hyperbolic_range_eV": 0.0, "absorption_of_a_small_sphere_in_water_um2_per_um3": {"400 to 700 nm": 16, "700 to 1350 nm": 3.5}, "mean_interband_ε2_from_800_to_2500_nm": 35}, "structure": {"cell": {"a": 7.523, "c": 4.665}, "sites": [["Y", "3f", 0.4341, 0, 0], ["Mg", "3g", 0.7587, 0, 0.5], ["In", "1a", 0, 0, 0], ["In", "2d", "1/3", "2/3", 0.5]], "relaxed_in": "r²SCAN", "starting_structure": "a calculated one from the Materials Project"}, "ground_state": {"method": "r²SCAN", "program": "dft", "energy_above_hull_meV_per_atom": 0, "magnetic_order": "none"}, "notes_on_the_results": {"notes": ["The free electrons' plasma energy is 1.69 eV (1.3 across c and 2.3 along c). The plasmon is given for light polarised along c, where the crystal conducts best. That polarisation's ε₁ first rises through zero at 0.26 eV, but with an ε₂ of 45 that is too damped to count as a plasmon. The lowest zero that is sharp, or has little loss, is the plasmon at 12.10 eV.", "Up to 8 eV, the mean ε₂ of the transitions between bands has local peaks of 41 at 1.0 eV and 8.7 at 4.4 eV. For light polarised along c, the ε₂ of the transitions between bands is already over 1 at 0.3 eV, the lowest energy that is looked at, so no onset is given. A clear window, in which it stays under 1 just above the plasmon, is looked for only where the plasmon lies under 5 eV.", "The absorption of a small sphere of it in water has no strong, clear peak between 0.5 and 5 eV, but rises to 84 μm² per μm³ by 5 eV. The sphere's plasmon needs ε₁ near −3.5 and a small ε₂.", "From 1.63 eV to 1.75 eV, ε₁ is negative for one polarisation and positive for another, and that is the widest of several such stretches. But to count as hyperbolic it has to be larger in size than ε₂ in both, and no such range is 0.05 eV wide. Within that stretch it comes nearest at 1.75 eV, where ε is −0.47 + 32i across c and 0.75 + 33i along c."]}, "run_times": {"this_property": ["r²SCAN single point with independent-particle optics (9 atoms, 360 k-points, 79 empty bands): 43 min on 4 vCPUs (Intel Xeon)."]}}